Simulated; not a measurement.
{"formula": "InGa3P4", "space_group": "P-43m", "property": "point defect", "of": {"defect": "O on P's site"}, "method": {"name": "HSE06 supercell at one k-point, with the atoms held where r²SCAN left them after a search in PBEsol, and corrected for its size", "program": "VASP 6.6.1, with our DFT code for the band gap and the permittivities, and pydefect 0.10.1 for the correction", "known_error": "Twenty donors' levels were 0.13 eV from measured ones on average, but the eight deeper than 0.1 eV were 0.3 off and the worst 1.2."}, "notes": ["Charges from +1 to −1 were calculated, in a supercell of 48 atoms whose images lie 9.6 Å apart. There, at one mean-value k-point, away from Γ, VASP relaxed ten defect structures with PBEsol, and then, with r²SCAN, the best at each charge that the defect held. A relaxation stops, often at its first step in the second functional, once it is predicted to gain under 4 meV more in the first or 8 meV in the second, and that gain is counted. One that runs out of steps may have up to 50 meV left. The size correction (after Kumagai and Oba) uses a static permittivity of 11.9.", "Only the nearest neighbours are listed, so longer bonds may be left out.", "The remaining notes are on the crystal's structure and ground state.", "The gap in r²SCAN is typically 20 to 30% too narrow, by our tests."], "values": {"host_band_gap_eV": 2.04, "stable_charges": [1, -1], "transition_levels": [{"charges": "+1/-1", "above_valence_band_eV": 1.19, "below_conduction_band_eV": 0.86}]}, "structure": {"cell": {"a": 5.566}, "sites": [["In", "1a", 0, 0, 0], ["Ga", "3c", 0, 0.5, 0.5], ["P", "4e", 0.2602, 0.2602, 0.2602]], "relaxed_in": "r²SCAN", "starting_structure": "an ordered model of a disordered alloy, made by putting other elements into a structure from the Materials Project or the Crystallography Open Database and relaxing it with the learned potential PET-OMat"}, "ground_state": {"method": "r²SCAN", "program": "our DFT code", "energy_above_hull_meV_per_atom": 25, "magnetic_order": "none"}, "repeats": [{"of": "the study of a defect in HSE06", "report": ["Our DFT code repeated one HSE06 run for each charge that counts, on the structure that was picked from VASP's runs, with its own PAW files. Counting from the valence-band top, it has (+1/−1) at 1.17 eV (1.19 eV). VASP's values are in brackets. The gap, the step from the supercell's k-point to the true valence-band top and the permittivity weren't repeated. Our DFT code's orbitals weren't examined, so VASP's runs decide which states count."], "run_times": {"this_calculation": ["Our DFT code, HSE06 single point, 4 runs (48 atoms, 1 k-point): from 33 s to 80 s (spin-polarised) on 16 vCPUs (AMD EPYC), summing to 3.1 min.", "pydefect, finite-size charge corrections, 2 runs: 2 s each on 4 vCPUs (Intel Xeon).", "Our DFT code, r²SCAN single point with band energies (8 atoms, 108 k-points, bands at 26 k-points): 8 s on 4 vCPUs (AMD EPYC).", "Together these used 50 vCPU-minutes."]}}], "notes_on_the_results": {"notes": ["VASP then ran HSE06 on three of the defect's structures and on the perfect cell, with the atoms held. Those are the states that were stable in r²SCAN or might become so, and the hybrid hasn't tested any other charge. The valence-band top is the perfect cell's highest level, moved by r²SCAN's step from its k-point to the true top, and the gap of 2.0 eV is HSE06's by our DFT code.", "As the Fermi level rises through the gap, the defect's charge goes from +1 to −1. (+1/−1) lies 1.19 eV above the valence-band top and 0.86 eV below the conduction-band bottom. It takes more than one electron at once (negative U), and there the charge 0 lies 0.23 eV higher.", "Counting from the valence-band top, the study from r²SCAN's energies, in the same gap, has (+1/−1) at 1.10 eV.", "At a charge of +1, it has 3 Ga at 2.18 Å and 1 In at 2.33 Å, where P had 3 Ga at 2.38 Å and 1 In at 2.51 Å. At a charge of −1, it has 2 Ga at 1.92 Å and 1 In at 2.26 Å, where P had 3 Ga at 2.38 Å and 1 In at 2.51 Å, and lies 0.9 Å off the site, and one In atom has moved 0.8 Å towards the defect's site."]}, "run_times": {"this_property": ["Our DFT code, r²SCAN single point (8 atoms, 54 k-points): 6 s on 4 vCPUs (AMD EPYC).", "Our DFT code, HSE06 single point with band energies (8 atoms, 54 k-points, bands at 1 k-point): 13 s on 16 vCPUs (AMD EPYC).", "Our DFT code, r²SCAN single point with band energies (8 atoms, 108 k-points, bands at 4 k-points): 6 s on 4 vCPUs (AMD EPYC).", "Our DFT code, r²SCAN DFPT Γ-point phonons, permittivity and Born charges with their ground state (8 atoms, 5×5×5 k-mesh, 7×7×7 k-mesh for the density and further k-points of its own for the field's response): 20 s on 16 vCPUs (AMD EPYC).", "pydefect, finite-size charge corrections, 11 runs: 2 to 3 s each on 4 vCPUs, summing to 23 s.", "Its runs, timed or not, include those on the perfect crystal, and the semilocal search for the defect's structures."]}}